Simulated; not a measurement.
{"formula": "Be3N2", "space_group": "Ia-3", "property": "Seebeck coefficient against doping and temperature", "of": {"carriers": "electrons"}, "method": {"name": "Boltzmann equation at a constant relaxation time, on r²SCAN's bands with spin–orbit coupling", "program": "The DFT code and BoltzTraP2 26.3.1", "known_error": "In our only tests with gaps over 1 eV in r²SCAN, on three oxides and TiCoSb, whose gaps reach 2.2 eV, it fell short of all 14 measured coefficients, typically by a third."}, "notes": ["BoltzTraP2 interpolated the bands from 134 k-points that symmetry leaves distinct, and misses further points near the edges by about 1 meV.", "Each mass is that of one parabolic band with as many electrons and the same conductivity or Seebeck coefficient.", "While one sign of carrier conducts, the coefficient depends on how the relaxation time changes with energy, and not on its length. The second set of values has scattering in proportion to the density of states, which in doped crystals missed measurements by more, nearly always falling short, and sometimes had the wrong sign.", "Doping only moves the Fermi level in the static crystal's bands, which is crude at 10²¹ per cm³. Phonon drag and polarons are left out, and whether the crystal can be so doped or so heated isn't calculated.", "The remaining notes are on the crystal's structure and ground state.", "The gap in r²SCAN is typically 20 to 30% too narrow, by our tests."], "values": {"net_doping_per_cm3": [1e+18, 1e+19, 1e+20, 1e+21], "seebeck_coefficient_microvolt_per_K": {"300 K": [-429, -236, -83, -25], "600 K": [-524, -328, -151, -48], "900 K": [-584, -387, -202, -71]}, "seebeck_coefficient_with_scattering_by_density_of_states_microvolt_per_K": {"300 K": [-378, -191, -53, -14], "600 K": [-469, -274, -102, -28], "900 K": [-523, -326, -145, -42]}, "conductivity_over_relaxation_time_1e18_per_ohm_m_s": {"300 K": [0.074, 0.74, 7.2, 68], "600 K": [0.072, 0.72, 7.1, 68], "900 K": [0.071, 0.71, 7.1, 67]}, "fermi_level_above_the_conduction_band_bottom_eV": {"300 K": [-0.06, 0.0, 0.12, 0.5], "600 K": [-0.18, -0.06, 0.1, 0.49], "900 K": [-0.32, -0.14, 0.07, 0.48]}, "conductivity_mass_in_electron_masses": {"300 K": [0.38, 0.38, 0.39, 0.42], "600 K": [0.39, 0.39, 0.4, 0.42], "900 K": [0.4, 0.4, 0.4, 0.42]}, "seebeck_mass_in_electron_masses": {"300 K": [0.6, 0.61, 0.63, 0.82], "600 K": [0.63, 0.63, 0.66, 0.81], "900 K": [0.67, 0.67, 0.7, 0.81]}, "highest_power_factor_over_relaxation_time_1e10_W_per_m_K2_s": {"300 K": 5.3, "600 K": 18, "900 K": 36}, "doping_at_that_power_factor_per_cm3": {"300 K": 4e+19, "600 K": 4e+20, "900 K": 5e+20}, "seebeck_coefficient_at_that_power_factor_microvolt_per_K": {"300 K": -127, "600 K": -84, "900 K": -104}, "with_a_coefficient_of_at_least_100_microvolt_per_K": {"highest_power_factor_over_relaxation_time_1e10_W_per_m_K2_s": {"600 K": 18}, "doping_at_that_power_factor_per_cm3": {"600 K": 3e+20}, "seebeck_coefficient_at_that_power_factor_microvolt_per_K": {"600 K": -101}}, "gap_of_these_bands_eV": 3.98}, "structure": {"cell": {"a": 8.114}, "sites": [["Be", "48e", 0.1043, 0.1361, 0.6302], ["N", "8a", 0, 0, 0], ["N", "24d", 0.271, 0, 0.25]], "relaxed_in": "r²SCAN", "starting_structure": "a measured one from the Crystallography Open Database"}, "ground_state": {"method": "r²SCAN", "program": "dft", "energy_above_hull_meV_per_atom": 0, "magnetic_order": "none"}, "notes_on_the_results": {"notes": ["The bands have a gap of 3.98 eV, against a gap of 3.99 eV without spin–orbit coupling.", "Within 0.3 eV of their bottom, the conduction bands have minima at Γ (one valley, shared by 2 bands) and at Γ (one valley, 0.20 eV higher).", "The highest power factor is sought among the dopings of 10¹⁷ to 10²¹ per cm³ that give the coefficient the carriers' own sign, and leave the Fermi level within 0.5 eV of the gap. At 600 K its coefficient is under 100 μV/K in size, so the carriers' own conduction of heat would leave a poor thermoelectric."]}, "run_times": {"this_property": ["r²SCAN+SOC single point with band energies, 3 runs (40 atoms, 32 k-points): from 14 s (bands at 18 k-points) to 25 s (bands at 63 k-points) on 16 vCPUs (AMD EPYC), summing to 60 s.", "BoltzTraP2, band interpolation and Boltzmann transport (40 atoms, 11 bands, 134 irreducible k-points): 4 s on 4 vCPUs (AMD EPYC).", "BoltzTraP2, band interpolation and search for valleys (40 atoms, 11 bands, 134 irreducible k-points): 2 s on 4 vCPUs (AMD EPYC).", "Together these used 16 vCPU-minutes."]}}